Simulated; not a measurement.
{"formula": "Th3Pt4", "space_group": "R-3", "property": "Bader charges", "method": {"name": "r²SCAN, with Bader's analysis of the density", "program": "our DFT code", "known_error": "In our tests on over 100 crystals, our DFT code's and VASP's mean charges of an element differed by 0.01 e in the median, and by about 0.3 e at most, in perchlorates, where our DFT code's match a calculation with all the electrons."}, "notes": ["Sites are numbered by element in the order of the structure's list, and are given only where an element's atoms differ by 0.05 e or more.", "A Bader charge is not an oxidation state: in a salt it's usually smaller, and in an alloy it also counts how the atoms share the space.", "Our own script averages the atoms' charges, and gives any maximum of the density on a bond between two like atoms of a non-metal or metalloid to those atoms.", "Electrons between the atoms, as in an electride, count as an atom's unless the density has a maximum there.", "The values leave out spin–orbit coupling."], "values": {"mean_charges_e": {"Th": 1.88, "Pt": -1.41}, "charges_of_unlike_sites_e": {"Pt1": -1.32, "Pt2": -1.21, "Pt3": -1.46}, "mean_basin_volumes_Å3": {"Th": 20.7, "Pt": 24.3}}, "structure": {"cell": {"a": 13.801, "c": 5.787}, "sites": [["Th", "18f", 0.0399, 0.2094, 0.2387], ["Pt", "3a", 0, 0, 0], ["Pt", "3b", 0, 0, 0.5], ["Pt", "18f", 0.0565, 0.2769, 0.7179]], "relaxed_in": "r²SCAN", "starting_structure": "a calculated one from the Open Quantum Materials Database"}, "ground_state": {"method": "r²SCAN", "program": "our DFT code", "energy_above_hull_meV_per_atom": 9, "magnetic_order": "none"}, "run_times": {"this_property": ["Our DFT code, r²SCAN single point with Bader charges (14 atoms, 320 k-points): 21 s on 16 vCPUs (AMD EPYC)."]}}